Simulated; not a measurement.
{"formula": "HfFe2Al10", "space_group": "Cmcm", "property": "Bader charges", "method": {"name": "r²SCAN, with Bader's analysis of an all-electron density by linearised augmented plane waves (LAPW), on the structure that was relaxed by PAW", "program": "The DFT code, after a first analysis in the DFT code", "known_error": "LAPW is used since a transition metal here has several Al neighbours, and the boundary between them is sensitive to the density near Al. We give no figure for LAPW's own error, and these values are for one functional, one volume and one k-mesh, and for its default basis. The DFT code warns that the density near some atoms is so flat that even a small error or strain could create a maximum there, and change an atom's charge by over 1 e."}, "notes": ["Sites are numbered by element in the order of the structure's list, and are given only where an element's atoms differ by 0.05 e or more.", "A Bader charge is not an oxidation state: in a salt it's usually smaller, and in an alloy it also counts how the atoms share the space.", "Our own script averages the atoms' charges, and gives any maximum of the density on a bond between two like atoms of a non-metal or metalloid to those atoms.", "Electrons between the atoms, as in an electride, count as an atom's unless the density has a maximum there.", "The values leave out spin–orbit coupling.", "The remaining notes are on the crystal's structure and ground state.", "r²SCAN puts the magnetic metals Cr, Fe and Co too low in energy beside many of their compounds, so one that has been made can seem unstable, most of all where that element is among its competing phases."], "values": {"mean_charges_e": {"Hf": 1.33, "Fe": -5.29, "Al": 0.93}, "charges_of_unlike_sites_e": {"Al1": 1.27, "Al2": 0.79, "Al3": 0.94, "Al4": 0.64, "Al5": 0.98}, "mean_basin_volumes_Å3": {"Hf": 16.2, "Fe": 32.8, "Al": 10.9}}, "structure": {"cell": {"a": 8.74, "b": 9.948, "c": 8.79}, "sites": [["Hf", "4c", 0, 0.1318, 0.25], ["Fe", "8d", 0.25, 0.25, 0], ["Al", "8e", 0.2262, 0, 0], ["Al", "8f", 0, 0.1488, 0.5956], ["Al", "8f", 0, 0.3715, 0.0459], ["Al", "8g", 0.1526, 0.6304, 0.25], ["Al", "8g", 0.2225, 0.3606, 0.25]], "relaxed_in": "r²SCAN", "starting_structure": "a calculated one from the Alexandria database"}, "ground_state": {"method": "r²SCAN", "program": "dft", "energy_above_hull_meV_per_atom": 38, "magnetic_order": "none"}, "notes_on_the_results": {"notes": ["No other run in this record confirms LAPW's figures."]}, "run_times": {"this_property": ["r²SCAN single point with Bader charges (26 atoms, 256 k-points): 2.5 min on 16 vCPUs (Intel Xeon).", "r²SCAN all-electron LAPW single point with Bader charges (26 atoms, 256 k-points): 3.4 min on 16 vCPUs (Intel Xeon).", "Together these used 94 vCPU-minutes."]}}